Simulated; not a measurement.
{"title": "Diffusion of Ir through TiAl₃, by Al vacancies", "series": ["Guests in TiAl₃, on the Al site", "Ir in intermetallic compounds, on a host atom's site"], "method": "Plane-wave PAW DFT in our DFT code, in a neutral periodic cell of the ideal crystal, of fixed size, at 0 K, with no zero-point energy or spin–orbit coupling. The learned potential PET-MAD-S 1.6 proposed starting structures, and gives none of the values. r²SCAN relaxed them with quicker settings: a 2×2×2 k-mesh, a smearing of 0.2 eV, coarser grids, larger cores for a host's late metals, and plane waves that fade out around 390 eV. r²SCAN's energies are single points at those structures, on a 6×6×5 mesh (interpolated from a coarser one) with that cutoff at 570 eV and a search for lower electronic and magnetic states, and are extrapolated from a smearing of 0.1 eV to none. PBEsol, RPBE and optB86b-vdW gave single points on the coarse mesh, with spin only where r²SCAN has moments and with those structures stretched to each one's own lattice, and take r²SCAN's correction for the mesh.", "search": "The potential found 26 forms and tried 122 paths between them. r²SCAN then made 24 relaxations, screened the saddles that could matter by single points, and made 12 climbing-image elastic bands, from bent starts. No saddle's vibrations were calculated. The search allows one vacancy, within 5.2 Å of the guest, and at most one host atom on a wrong site, so it leaves out clusters of vacancies. This is diffusion through the perfect lattice, while in a real film grain boundaries are often much faster.", "definitions": "The migration barrier is the highest saddle of the lowest path found on which the guest can travel without end, over the defect's lowest form. The pair has to travel as a whole, so the vacancy must also get round the guest, or leave it and come back. A binding energy is positive where the two attract. The activation energies are the highest saddle over the lone guest on its site, with and without the cost of making the vacancy, and hold at low temperature while few guests are paired. But where a vacancy costs less than the binding energy, most guests on these sites are paired in equilibrium, so the one with equilibrium vacancies counts from the pair, and equals the migration barrier. Clusters aren't allowed for. A guest that prefers another sort of site has to pay that difference too. A removed host atom goes to a reservoir at either of two limits. Each is where the host meets that pure element (hexagonal close-packed Ti; face-centred cubic Al) or, if that comes first, where the other element's vacancies cost nothing. Each method has its own limits, which are named as in r²SCAN. These are outer bounds, which ignore antisites, the host's other compounds and any that the guest would form. A relaxation volume is by how much the defect would swell the crystal at a fixed shape (which the bulk modulus also assumes), and directions are on the conventional cell's three axes.", "known_errors": "Against measurements, the main method's activation energies with equilibrium vacancies, taken at a pure element's chemical potential or midway between the two and not at these records' narrower limits, were 51% off on average (2.25 eV, and at worst 101% too high, for Mo in MoSi₂) for 10 cases in TiC, ZrC, NbC, NiAl, MoSi₂, TiSi₂, CoSi₂ and TiN, and 9 were too high. That misses our mark for the values. The other functionals erred alike. The cell's size and the search's limits explain a part. The rest, which wasn't tested, is probably that real samples are off stoichiometry, and diffuse by clusters of defects or along boundaries. So diffusion in a real film may be many decades faster. The barrier wasn't checked apart from the other terms. In tests, a final mesh 1.6 times as dense moved 9 barriers by 0.01 eV on average (0.4% of their size, and 0.03 eV at most), and 21 vacancies' formation energies by 0.03 eV on average (1.4% of their size, and 0.13 eV at most). Cells of twice the size moved 14 barriers by 0.09 eV on average (3.0% of their size, and 0.39 eV at most), and 12 vacancies' formation energies by 0.07 eV on average (2.3% of their size, and 0.29 eV at most). VASP in our DFT code's place moved 7 barriers by 0.01 eV on average (0.3% of their size, and 0.02 eV at most), and 4 vacancies' formation energies by 0.01 eV on average (0.3% of their size, and 0.02 eV at most). The search can miss a lower path or form. Of 53 routes that a test searched again, twice as hard and with other potentials, 4 ended with a saddle or a resting form over 0.1 eV lower, and 2 with one that much higher, by up to 23% of the barrier. Binding energies are less sure in proportion. The denser mesh moved 7 of them by 0.03 eV on average (9% of their size, and 0.06 eV at most), and the larger cells moved 10 by 0.04 eV (10%, and 0.14 eV at most).", "doubts": ["Some of these results are doubtful; see the notes after them."], "host": {"name": "TiAl₃", "structure": "TiAl₃ type", "space_group": "I4/mmm (139)", "r²SCAN lattice constants, Å": [3.825, 3.825, 8.56], "r²SCAN bulk modulus, GPa": 115, "supercell": "108 sites, at least 11.48 Å from their images", "formation energy, eV per atom": {"r²SCAN": -0.44, "PBEsol": -0.4, "RPBE": -0.39, "optB86b-vdW": -0.4}, "r²SCAN mean Bader charges, e": {"Ti": 0.9, "Al": -0.3}, "r²SCAN chemical potentials, in eV from the pure elements'": {"Ti-rich": {"Ti": 0.0, "Al": -0.58}, "Al-rich": {"Ti": -1.74, "Al": 0.0}}}, "values": {"migration barrier, eV": {"r²SCAN": 1.59, "PBEsol": 1.37, "RPBE": 1.37, "optB86b-vdW": 1.34}, "vacancy's formation energy, eV": {"against pure Al": {"r²SCAN": 2.55, "PBEsol": 2.56, "RPBE": 2.28, "optB86b-vdW": 2.44}, "Ti-rich": {"r²SCAN": 1.97, "PBEsol": 2.02, "RPBE": 1.76, "optB86b-vdW": 1.9}, "Al-rich": {"r²SCAN": 2.55, "PBEsol": 2.56, "RPBE": 2.28, "optB86b-vdW": 2.44}}, "activation energy with equilibrium vacancies, eV": {"Ti-rich": {"r²SCAN": 3.1, "PBEsol": 3.01, "RPBE": 2.79, "optB86b-vdW": 2.83}, "Al-rich": {"r²SCAN": 3.68, "PBEsol": 3.55, "RPBE": 3.31, "optB86b-vdW": 3.37}}, "binding energy of the lowest pair, eV": {"r²SCAN": 0.46, "PBEsol": 0.37, "RPBE": 0.35, "optB86b-vdW": 0.41}, "activation energy at a fixed concentration of vacancies, eV": {"r²SCAN": 1.13, "PBEsol": 0.99, "RPBE": 1.03, "optB86b-vdW": 0.93}, "the path's highest hop that moves the guest": {"in which": "the guest moves 2.74 Å", "its top over the lowest pair, eV": {"r²SCAN": 1.59, "PBEsol": 1.37, "RPBE": 1.37, "optB86b-vdW": 1.34}}, "directions": "That barrier is for travel within the (0 0 1) plane or any equivalent. A vacancy that goes further than 5.2 Å from the guest wasn't tried, and might open more directions at that barrier.", "migration barrier in all three dimensions (an upper bound), eV": {"r²SCAN": 2.19, "PBEsol": 1.95, "RPBE": 1.87, "optB86b-vdW": 1.9}, "agreement": "r²SCAN, PBEsol, RPBE and optB86b-vdW put the migration barrier from 1.34 to 1.59 eV, a spread of 16% of r²SCAN's value."}, "rates": {"about": "Each is log₁₀ of a rate in s⁻¹, as ν exp(−E/kT) with that functional's energy. ν is 1.8 THz, the frequency in a sine-shaped well of the limiting hop's r²SCAN height, length and mass. That leaves out the entropy and the number of equivalent hops, which can add two or more decades, and an error of 0.1 eV is 0.75 decades at 400 °C.", "one pair's passages over the highest saddle": {"100 °C": {"r²SCAN": -9.3, "PBEsol": -6.2, "RPBE": -6.3, "optB86b-vdW": -5.9}, "400 °C": {"r²SCAN": 0.3, "PBEsol": 2.0, "RPBE": 2.0, "optB86b-vdW": 2.2}, "800 °C": {"r²SCAN": 4.8, "PBEsol": 5.8, "RPBE": 5.8, "optB86b-vdW": 5.9}}}, "the lowest form, in r²SCAN": {"form": "The guest is on a site of Ti, 0.16 Å from its centre. Empty or shared site: Al (2.8 Å from the guest). An atom of Ti (2.7 Å from the guest) stands on a site of Al.", "guest's nearest atoms' distances, Å": {"Al": [2.55, 2.57, 2.78, 2.78, 2.85, 2.85, 2.88, 2.88, 2.9, 2.9], "Ti": [2.72]}, "guest's Bader charge, e": -3.47, "guest's Bader volume, Å³": 33.7, "guest's moment, μB": 0.0, "relaxation volume, Å³": -7.5, "atoms around the guest (x y z from it, Å)": "Al -1.70 1.91 0.00; Al -1.73 -1.90 0.00; Ti 1.98 1.86 0.00; Al -1.77 0.00 2.15; Al -1.77 0.00 -2.15; Al 0.15 -1.91 2.10; Al 0.15 -1.91 -2.10; Al 0.14 1.93 2.13; Al 0.14 1.93 -2.13; Al 2.05 -0.05 2.05; Al 2.05 -0.05 -2.05"}, "the highest saddle, in r²SCAN": {"on a hop in which": "the guest moves 2.74 Å", "guest's nearest atoms' distances, Å": {"Al": [2.57, 2.57, 2.86, 2.86, 2.87, 2.87], "Ti": [2.59, 2.59]}, "guest's Bader charge, e": -2.68, "guest's Bader volume, Å³": 31.7, "guest's moment, μB": 0.0, "relaxation volume, Å³": -7.2, "atoms around the guest (x y z from it, Å)": "Al 0.95 -0.95 -2.20; Al -0.94 0.95 2.20; Ti -0.96 0.97 -2.20; Ti 0.97 -0.96 2.20; Al -2.73 0.85 0.00; Al -0.85 2.74 0.00; Al 0.85 -2.74 0.00; Al 2.74 -0.85 0.00"}, "path": {"about": "Energies here are r²SCAN's with the quicker settings, over form A, which is the lowest with the final ones. These hops can be repeated without end, and each round advances the guest by 1.91 Å along [1 0 0] on average.", "forms": {"A": {"energy, eV": 0.0, "form": "The guest is on a site of Ti, 0.16 Å from its centre. Empty or shared site: Al (2.8 Å from the guest). An atom of Ti (2.7 Å from the guest) stands on a site of Al."}, "B": {"energy, eV": 0.15, "form": "The guest is on a site of Al, 0.09 Å from its centre. Empty or shared site: Ti (2.9 Å from the guest). An atom of Ti (2.8 Å from the guest) stands on a site of Al."}, "C": {"energy, eV": 0.22, "form": "The guest is on a site of Al, 0.06 Å from its centre. Empty site: Al (2.8 Å from the guest)."}, "D": {"energy, eV": 0.65, "form": "The guest is on a site of Al, 0.02 Å from its centre. Empty site: Al (2.7 Å from the guest)."}}, "hops": [{"from": "B", "to": "C", "in which": "an atom of Ti moves 2.34 Å", "top, eV": 1.18}, {"from": "C", "to": "D", "in which": "an atom of Al moves 2.68 Å", "top, eV": 1.3}, {"from": "D", "to": "D", "in which": "the guest moves 2.74 Å", "top, eV": 1.62}, {"from": "D", "to": "C", "in which": "an atom of Al moves 2.68 Å", "top, eV": 1.3}, {"from": "C", "to": "B", "in which": "an atom of Ti moves 2.34 Å", "top, eV": 1.18}]}, "notes_on_the_results": {"doubts": ["The host's atoms are arranged otherwise in the lowest pair than round the lone vacancy. The other methods take r²SCAN's choice for each, which may itself make their binding energies differ."]}, "run_times": ["r²SCAN relaxation of the perfect supercell, in our DFT code (108 atoms): 36 s on 16 vCPUs (AMD EPYC).", "r²SCAN single points at the full cutoff, on the fine mesh with a search for lower electronic states, and on the coarse mesh, in our DFT code, 4 runs (107 to 108 atoms): 334 to 1,045 s each on 32 vCPUs (AMD EPYC, Intel Xeon).", "single points in PBEsol, RPBE, optB86b-vdW, in our DFT code, 4 runs (107 to 108 atoms): 152 to 2,057 s each on 8 vCPUs (AMD EPYC, Intel Xeon).", "relaxations of a reference crystal or molecule in each functional, in our DFT code, 8 runs (1 to 4 atoms): 6 to 109 s each on 8 vCPUs (AMD EPYC).", "a search for forms and paths with the learned potential PET-MAD-S 1.6, which only proposes structures (107 atoms): 885 s on 8 vCPUs (Intel Xeon).", "a stretch of the search for the lowest path, which is many r²SCAN relaxations and elastic bands, in our DFT code, 2 runs (107 atoms): 803 to 2,841 s each on 16 vCPUs (AMD EPYC, Intel Xeon).", "r²SCAN single points at the full cutoff, on the fine mesh with a search for lower electronic states, and on the coarse mesh, in our DFT code, 4 runs (107 atoms): 1,176 to 2,015 s each on 16 vCPUs (Intel Xeon).", "a search for single sites' forms with the learned potential PET-MAD-S 1.6, which only proposes structures, 2 runs (107 to 108 atoms): 231 to 367 s each on 4 vCPUs (Intel Xeon).", "r²SCAN relaxations of one site, in our DFT code, 2 runs (107 to 108 atoms): 139 to 609 s each on 8 vCPUs (AMD EPYC, Intel Xeon)."]}